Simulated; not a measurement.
{"formula": "Sc11Ir4Ga9", "space_group": "Cmmm", "property": "Mössbauer parameters", "of": {"nucleus": "193Ir"}, "method": {"name": "r²SCAN", "program": "dft", "known_error": "These runs use's own PAW data, which differ from the ground state's."}, "notes": ["Spin–orbit coupling is left out, which can move the gradients at and beside Ir. In our tests it moved some heavy elements' by next to nothing, and Bi's in Bi₂Se₃ by over half.", "Where the asymmetry is near 1, the signs and Vzz's axis say little."], "structure": {"cell": {"a": 13.391, "b": 20.136, "c": 3.258}, "sites": [["Sc", "2a", 0, 0, 0], ["Sc", "4g", 0.3044, 0, 0], ["Sc", "4i", 0, 0.1627, 0], ["Sc", "4i", 0, 0.3725, 0], ["Sc", "8p", 0.2346, 0.1739, 0], ["Ir", "8q", 0.1585, 0.3964, 0.5], ["Ga", "2c", 0.5, 0, 0.5], ["Ga", "8q", 0.1024, 0.2654, 0.5], ["Ga", "8q", 0.1434, 0.0708, 0.5]], "relaxed_in": "r²SCAN", "starting_structure": "a calculated one from the Alexandria database"}, "values": {"sites": {"Ir": {"isomer_shift_mm_per_s": 1.66, "quadrupole_splitting_mm_per_s": 5.22, "Vzz_1e21_V_per_m2": 29.8, "asymmetry": 0.93, "Vzz_axis": "along c"}}}, "ground_state": {"method": "r²SCAN", "program": "dft", "energy_above_hull_meV_per_atom": 37, "magnetic_order": "none"}, "notes_on_the_results": {"notes": ["The parameters are for atoms at rest. Velocities are for the γ ray of 73 keV. The splitting has the sign of eQVzz, for the ground level's tabulated quadrupole moment Q of +751 mb (Stone, IAEA, INDC(NDS)-0833, 2021).", "By Löwdin's projections in the DFT code, Ir's d orbitals hold 8.10 electrons, and dxy + dx²−y² − (dxz + dyz)/2 − dz² is +0.08, with z along the axis of Vzz. These counts move charge from anions to cations, so they compare only between sites with like neighbours, and to about 0.03 electron. A positive imbalance makes Vzz more positive, but uneven p orbitals, which aren't counted, often outweigh it.", "The isomer shift is against Ir metal, from the density at the nucleus by a straight line that is fitted to the measured shifts of 7 sites. So few sites make the known error itself unsure, and five of them are complex ions, which we calculated in salts of our own choice."]}, "run_times": {"this_property": ["r²SCAN single point with electric field gradients (24 atoms, 480 k-points): 45 s on 16 vCPUs (Intel Xeon).", "r²SCAN single point with electric field gradients on a coarser k-mesh as a check (24 atoms, 216 k-points): 74 s on 4 vCPUs (Intel Xeon).", "r²SCAN single point (24 atoms, 216 k-points): 19 s on 16 vCPUs (AMD EPYC).", "Together these used 22 vCPU-minutes."]}}